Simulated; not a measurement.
{"property": "adsorption energy", "adsorbate": "RuCpEt(CO)2", "adsorbate_name": "dicarbonyl(cyclopentadienyl)(ethyl)ruthenium", "adsorbate_formula": "C9H10O2Ru", "surface": "amorphous SiO₂ with 4.1 OH per nm²", "series": ["Adsorption of compounds of Ru on amorphous SiO₂ with 4.1 OH per nm², changing the ligands", "Adsorption of RuCpEt(CO)2 on hydroxylated amorphous oxides, changing the oxide", "Adsorption of RuCpEt(CO)2 on the metals, nitrides and oxides that meet in selective deposition, changing the surface", "Adsorption of RuCpEt(CO)2 on amorphous SiO₂, changing how the surface is ended"], "definition": "The energy of the slab with one adsorbate, less those of the relaxed clean slab and the free adsorbate, so that a negative one means binding. It has no zero-point, thermal or spin–orbit term.", "method": "Plane-wave PAW DFT, with a dipole correction and Gaussian smearing of 0.01 eV, extrapolated to none. r²SCAN+rVV10 relaxed the slabs at a cutoff of 570 eV with the Γ point. rev-vdW-DF2, RPBE-D3, HSE06-D3 and ωB97M-V are self-consistent single points on those structures, at 510 eV (570 for ωB97M-V). D3 is the dftd3 library's, with zero damping for RPBE and Becke–Johnson damping for HSE06. The free adsorbate is in a box, at Γ, relaxed from a conformer that the learned potential OrbMol chose. The DFT code's cutoffs are the middle of a smooth edge, and its single points have its search for lower electronic states. The slab's runs have no spin, and that with the adsorbate was tested for a magnetic state.", "slab": "The slab was cut from a glass that the learned potential PET-MAD-S 1.6 quenched from the melt, and that r²SCAN+rVV10 relaxed to zero stress. Its lower part is held, and the cut bonds there are capped with H or OH. That potential chose which silanols to condense, and annealed the top, and r²SCAN+rVV10 then chose among several forms. Its cell has 60 O, 29 Si and 12 H, and one adsorbate on one side, which is 0.69 per nm².", "search": "The learned potential PET-MAD with D3 and another learned potential proposed poses from 240 starts and 48 further moves. DFT took a few steps in 15 trials, and went on to relax 5. The search was for the whole molecule, and didn't look for its reactions, whose products may lie much lower. One of DFT's starts was a structure from a separate study on the same slab. Whichever whole structure was lowest was relaxed further, with a tolerance of 0.005 eV/Å. A further search with PET-MAD, from 80 more starts, let the molecule's ligands slip on its metal, and DFT's trials include its best whole poses. Starts were put in contact, so a barrier may lie between the gas and a structure here.", "known_errors": "Against 14 measured energies of small molecules on hydroxylated silica, r²SCAN+rVV10 failed our check. It missed them by 0.51 eV on average (95% of their mean), mostly binding too strongly, and changes between like cases by 0.30 eV (326%). The other methods' errors in the energies were 83% in rev-vdW-DF2, 78% in RPBE-D3, 101% in HSE06-D3 and 93% in ωB97M-V. All but one of those cases set a powder against the best site of a small patch of glass, which has deep hollows and strained Si. They leave out additions across a Si–O bond, by a rule made after the first results. On quartz, the one crystal, r²SCAN+rVV10's error was 5%. None of those adsorbates had Ru. In 76 adsorptions of molecules on silicon and, less often, its oxide and nitride, mostly weak ones, the mean differences from our values corrected to CCSD(T) were 8% (0.05 eV) for r²SCAN+rVV10, 10% for rev-vdW-DF2, 12% for ωB97M-V, 15% for RPBE-D3 and 17% for HSE06-D3. In 70 random cases, two searches that were at least as thorough as this one differed by over 0.05 eV in five (by up to 1.2 eV, or about 50%), and in a sixth only one of them found a minimum with the molecule whole. So a lower structure is missed in a few per cent or more. In 25 cases, 1.3 to 2 times the area moved the energy by 0.02 eV on average (1%), and 0.19 at most. In 27 cases on nine crystalline faces, a slab half as thick again moved it by 0.01 eV on average (1%) and 0.08 at most, but on rutile TiO₂(110) the thickness moved it by up to 0.3 eV (12%). ", "notes": ["This is one patch of 1.5 nm² of one glass, whose sites differ from each other and from other patches'. It has strained small rings, and hollows about 5 Å deep.", "The energies here count from a higher, metastable form."], "adsorption_energy_eV": {"r²SCAN+rVV10": -1.08, "rev-vdW-DF2": -0.97, "RPBE-D3": -0.98, "HSE06-D3": -1.16, "ωB97M-V": -1.04}, "agreement": "The 5 functionals agree on the sign. They span 0.19 eV, or 18% of r²SCAN+rVV10's value.", "log10_of_the_desorption_rate_per_s": {"about": "Only an estimate, which takes the binding energy for the barrier. Its prefactor of 1e16 per second is assumed, and could be off by two or three powers of ten. Each 0.1 eV of error in the energy is about another, and r²SCAN+rVV10 mostly binds too strongly, so the true rate is probably higher, and may lie outside the range. A reaction may come first.", "150 °C": {"r²SCAN+rVV10": 3, "range_over_the_functionals": [2, 4]}, "300 °C": {"r²SCAN+rVV10": 7, "range_over_the_functionals": [6, 7]}}, "in_r²SCAN+rVV10": {"geometry": {"about": "A bond here is a distance within 0.4 Å of the sum of two covalent radii, or 0.3 Å with H.", "binding": "No atom of it is within bonding distance of the surface. It accepts 2 hydrogen bonds.", "hydrogen_bonds_ang": [{"surface O–H···O": 1.78}, {"surface O–H···O": 1.95}], "height_of_its_lowest_O_over_the_outermost_O_ang": -2.52, "its_most_changed_bonds_free_and_adsorbed_ang": {"Ru–C": [[1.847, 1.807], [2.298, 2.278], [1.847, 1.863], [2.29, 2.304]], "C–O": [[1.152, 1.175], [1.152, 1.15]], "C–C": [[1.413, 1.433], [1.434, 1.414], [1.433, 1.414], [1.418, 1.434]]}, "largest_move_in_the_slab_but_for_H_ang": {"O": 0.21}, "shortest_distance_to_its_periodic_images_ang": 5.43}, "parts_of_the_energy_eV": {"straining_the_slab": 0.19, "straining_the_adsorbate": 0.07, "between_its_periodic_images_without_the_slab": -0.01, "joining_the_two_in_those_shapes": -1.33}, "rVV10's_term_within_the_whole_eV": -0.63, "bader_charges_e": {"net_on_the_adsorbate's_atoms": 0.03, "at_its_closest_bonds_before_and_after": {"surface H (which had bonds to 1 O)": [0.62, 0.65], "adsorbate O (which had bonds to 1 C)": [-1.2, -1.26]}}, "dipole_of_the_free_adsorbate_debye": 3.34, "shift_of_the_vacuum_level_on_adsorption_eV": -0.3, "other_relaxed_structures": [{"binding": "No atom of it is within bonding distance of the surface. It accepts 1 hydrogen bond.", "energy_from_the_same_zero_eV": -0.97}, {"binding": "No atom of it is within bonding distance of the surface, and it has no ordinary hydrogen bond.", "energy_from_the_same_zero_eV": -0.82}], "structure": {"about": "In Å, from the slab's nearest atom, with z along the outward normal.", "cell_ang": [[12.048, 0.0, 0.0], [-0.184, 12.041, 0.0], [0.0, 0.0, 32.0]], "adsorbate": ["Ru 3.84 -0.38 0.57", "C 3.33 1.70 1.37", "C 4.54 1.81 0.63", "C 5.53 1.01 1.29", "C 4.93 0.43 2.43", "C 3.57 0.83 2.48", "H 2.39 2.18 1.13", "H 4.69 2.39 -0.26", "H 6.56 0.91 0.99", "H 5.41 -0.25 3.12", "H 2.85 0.56 3.24", "C 3.72 -3.54 0.72", "C 4.34 -2.33 1.38", "H 3.93 -3.57 -0.35", "H 2.64 -3.57 0.85", "H 4.12 -4.46 1.15", "H 5.43 -2.37 1.33", "H 4.04 -2.27 2.43", "C 2.20 -1.01 0.17", "O 1.12 -1.38 -0.10", "C 4.45 -0.95 -1.09", "O 4.79 -1.28 -2.14"], "nearest_atoms_of_the_slab": ["H 0.00 0.00 0.00", "H 0.15 -3.06 0.11", "H 8.03 -0.92 0.23", "O 8.74 0.57 -0.12", "O 0.57 3.15 -0.36", "O 7.51 2.84 -0.47", "O 7.81 -1.86 0.38", "O 3.39 -5.06 -2.53", "O -0.59 0.76 0.08", "O 5.21 -6.01 -0.86", "O 6.69 -3.90 -0.84", "O -0.30 -3.89 -0.05", "O 7.64 -1.88 -2.26", "O 2.39 2.53 -2.05", "Si 8.65 1.89 -1.08", "O 2.10 -0.07 -3.13", "Si 1.61 3.82 -1.42", "H 7.48 3.79 -0.68", "O 2.37 -2.73 -3.56", "Si 4.00 -6.40 -1.83", "O 2.73 4.86 -0.90", "H 9.66 0.42 0.18", "Si 7.87 -2.80 -0.92", "O -0.91 -2.81 -2.39", "Si 6.58 -5.39 -1.41", "O 4.40 4.61 -2.94", "Si -0.46 2.01 -0.95", "Si 1.73 -1.33 -4.11"]}}, "orbital_levels_from_the_vacuum_eV": {"about": "A thin slab's edges differ from a thick crystal's, and may be those of either face. An empty level within 1.2 eV of the vacuum is left out.", "r²SCAN+rVV10": {"clean_slab_over_the_whole_zone": {"highest_filled": -8.15, "lowest_empty": -1.94}, "free_adsorbate": {"highest_filled": -5.7, "lowest_empty": -1.58}, "with_the_adsorbate_on_the_mesh": {"highest_filled": -5.81, "lowest_empty": -1.92, "shares_of_those_on_the_adsorbate": [0.99, 0.96]}}, "HSE06": {"clean_slab_over_the_whole_zone": {"highest_filled": -9.09, "lowest_empty": -1.75}, "free_adsorbate": {"highest_filled": -6.2}, "with_the_adsorbate_on_the_mesh": {"highest_filled": -6.28, "lowest_empty": -1.48, "shares_of_those_on_the_adsorbate": [0.99, 0.93]}}}, "runs_below": "They are those on the slab with its adsorbate, and any that ran out of memory. The references' had like inputs, and are left out with their warnings. The first steps were stopped after six on purpose, which the DFT code can call a failure.", "run_times": ["relaxations with a learned potential, and not DFT (123 atoms): 58 s on one shared H100.", "search for poses with the learned potential PET-MAD-S 1.6.0 and D3, 2 runs (123 atoms): 2,292 to 2,565 s each on 16 vCPUs (AMD EPYC).", "r²SCAN+rVV10 first steps from several poses in the DFT code, 4 runs (123 atoms): 187 to 367 s each on 8 vCPUs (AMD EPYC).", "r²SCAN+rVV10 relaxation, 8 runs (123 atoms): 56 to 471 s each on 8 vCPUs (AMD EPYC, AMD EPYC 9755, Intel Xeon).", "r²SCAN+rVV10 single point, 3 runs (123 atoms): 191 to 369 s each on 8 vCPUs (AMD EPYC, AMD EPYC 9755).", "rev-vdW-DF2 and RPBE single points (123 atoms): 76 s on 8 vCPUs (AMD EPYC 9755).", "HSE06 single point (123 atoms): 510 s on 8 vCPUs (AMD EPYC 9755).", "run in the DFT code that needed more memory: 772 s on 8 vCPUs (AMD EPYC 9755).", "ωB97M-V single point (123 atoms): 921 s on 16 vCPUs (AMD EPYC 9755)."]}